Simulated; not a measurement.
{"material": "Os(0001) on ZrO₂(100) (polar orthorhombic hafnia structure)", "family": "metal films on oxides and halides", "design": {"metal": "Os(0001)", "substrate": "o-ZrO2(100)"}, "interface": "Os(0001) on ZrO₂(100) (polar orthorhombic hafnia structure)", "metal_structure": "hcp", "model": "A clean film on a clean face, at 0 K. It is strained to a common cell with at least six of its atoms to a layer, and never to a smaller one or a multiple of that, even where the two lattices match, so it usually meets the face at many different sites. The work of adhesion is the work to part them, or twice the metal's surface energy if that is less. The contact angle follows from it by the Young–Dupré equation.", "method": "r²SCAN+rVV10 with PAW at 450 eV, in the DFT code. The learned potential PET-MAD searched for the face's reconstruction and the film's placing, and DFT relaxed the lowest that it found, with the ceramic's lower half held and the film's outer layers rigid. There is no dipole correction. Each material's crystal and surface energy, and an insulator's band edges, were calculated once beforehand, and aren't among this design's timed runs.", "check_against_measurements": {"summary": "The work of adhesion was compared with published wetting, mostly read at second hand (Harding 1970, Ogino 1973, Li 1992, Gladkikh 2015, and others). Nearly all is of liquid drops, whose works were divided by 0.78, the median ratio of the liquids' measured tensions to the calculated surface energies. On 46 pairs, changes were 0.73 J/m² off, against 0.84 for predicting none, but changes of substrate alone were no better than predicting none, and Fe, Co and Ni on silica came out about 1 J/m² too low. So the least change is supported only for a change of metal. A single contact angle, fitted to all pairs, does better, at 0.60. Pairs that reacted in the laboratory were left out, though some are allowed here, such as Ti on MgO. The angle was not scored, and the height and the barrier are unchecked. Three pairs that were found later, on Y₂O₃ and BaTiO₃, were missed by 0.4 to 0.6 J/m², and leave those figures nearly as they are. Only 16 of the listed crystals were compared, so the rest are unchecked, as are films of Sb, Bi and compounds.", "properties": {"work of adhesion": {"bar": "missed, with an error in a change of 0.73 J/m² where at most 0.45 was allowed, and 73% of signs right where 80% were needed", "least_change_taken_as_resolved": "0.8 J/m²"}}, "failed": {"a work of adhesion's change between two substrates": "an error in a change of 0.68 J/m², against a bar of 0.45 and 0.60 for predicting no change"}}, "known_limit": "The work to part is the strained film's, while the metal's surface energy is the unstrained one. The contact angle, the cap on the work of adhesion and any interface energy therefore mix the two, and may be biased where the strain changes the film's area by over 5%, as it does in this cell. The size of that bias wasn't calculated.", "work_of_adhesion_J_per_m2": 1.77, "work_to_part_J_per_m2": 1.77, "work_to_part_before_sides_relax_J_per_m2": 2.54, "work_to_part_by_PET_MAD_J_per_m2": 1.31, "given_back_as_sides_relax_J_per_m2": {"film": 0.08, "ceramic": 0.69}, "contact_angle_degrees": 121, "metal_surface_energy_J_per_m2": 3.64, "ceramic_surface_energy_mean_of_both_faces_J_per_m2": 1.82, "first_layer_above_highest_ceramic_atom_angstrom": 1.69, "first_layer_to_nearest_ceramic_atom": {"Os–O": {"least_angstrom": 1.99, "mean_angstrom": 2.45, "film_atoms": 15, "film_atoms_near_the_least": 9, "near_means_within_angstrom": 0.35}, "Os–Zr": {"least_angstrom": 2.76, "mean_angstrom": 3.19, "film_atoms": 15, "film_atoms_near_the_least": 5, "near_means_within_angstrom": 0.35}}, "in_the_top_angstrom_of_a_cell_of_the_bare_face": "2 O and 1 Zr", "area_angstrom2": 102.9, "film_principal_strains": [0.0512, 0.0112], "angle_as_laid_between_film_shortest_in_plane_bond_and_face_shortest_repeat_degrees": 14.0, "k_mesh": [3, 3, 1], "electron_barrier_with_HSE06_edges_eV": 1.98, "ceramic_HSE06_gap_on_its_mesh_eV": 5.52, "barrier_range_over_the_middle_atoms_eV": 0.37, "barrier_definition": "The bulk's HSE06 conduction edge, lined up on the electrostatic potential at the slab's middle atoms, less the slab's r²SCAN+rVV10 Fermi level. The range is the span of those atoms' line-ups. That span is between single sites of a thin, relaxed slab, and isn't the mean's error. In 173 test designs the innermost atoms alone moved the mean by at most about 0.25 eV.", "bulk_HSE06_and_r2SCAN_edges_seconds_on_16_CPUs": 137, "crystals": ["ZrO₂ is indexed in Pca21, with a = 5.271 Å, b = 5.061 Å, c = 5.084 Å, as DFT relaxed it. It started from the Materials Project's entry mp-556605, which PET-MAD relaxed first."], "structure_relaxed_by_PET_MAD": {"cell_angstrom": [[10.123, 0.0, 0.0], [0.0, 10.169, 0.0], [0.0, 0.0, 29.284]], "elements": ["O", "O", "O", "O", "O", "O", "O", "O", "Zr", "Zr", "Zr", "Zr", "Zr", "Zr", "Zr", "Zr", "O", "O", "O", "O", "O", "O", "O", "O", "O", "O", "O", "O", "O", "O", "O", "O", "Zr", "Zr", "Zr", "Zr", "Zr", "Zr", "Zr", "Zr", "O", "O", "O", "O", "O", "O", "O", "O", "O", "O", "O", "O", "O", "O", "O", "O", "Zr", "Zr", "Zr", "Zr", "Zr", "Zr", "Zr", "Zr", "O", "O", "O", "O", "O", "O", "O", "O", "O", "O", "O", "O", "O", "O", "O", "O", "Zr", "Zr", "Zr", "Zr", "Zr", "Zr", "Zr", "Zr", "O", "O", "O", "O", "O", "O", "O", "O", "Os", "Os", "Os", "Os", "Os", "Os", "Os", "Os", "Os", "Os", "Os", "Os", "Os", "Os", "Os", "Os", "Os", "Os", "Os", "Os", "Os", "Os", "Os", "Os", "Os", "Os", "Os", "Os", "Os", "Os", "Os", "Os", "Os", "Os", "Os", "Os", "Os", "Os", "Os", "Os", "Os", "Os", "Os", "Os", "Os", "Os", "Os", "Os", "Os", "Os", "Os", "Os", "Os", "Os", "Os", "Os", "Os", "Os", "Os", "Os"], "positions_angstrom": [[5.091, 1.287, 5.5], [5.091, 6.371, 5.5], [0.03, 1.287, 5.5], [0.03, 6.371, 5.5], [2.5, 4.002, 5.714], [2.5, 9.087, 5.714], [7.562, 4.002, 5.714], [7.562, 9.087, 5.714], [1.214, 2.564, 6.45], [1.214, 7.648, 6.45], [6.276, 2.564, 6.45], [6.276, 7.648, 6.45], [3.838, 5.182, 6.616], [3.838, 0.098, 6.616], [8.9, 5.182, 6.616], [8.9, 0.098, 6.616], [2.753, 1.661, 7.29], [2.753, 6.746, 7.29], [7.814, 1.661, 7.29], [7.814, 6.746, 7.29], [0.113, 3.856, 7.591], [0.113, 8.94, 7.591], [5.174, 3.856, 7.591], [5.174, 8.94, 7.591], [0.116, 1.322, 8.09], [0.116, 6.406, 8.09], [5.177, 1.322, 8.09], [5.177, 6.406, 8.09], [2.794, 4.3, 8.458], [2.794, 9.384, 8.458], [7.855, 4.3, 8.458], [7.855, 9.384, 8.458], [3.843, 2.582, 9.055], [3.843, 7.666, 9.055], [8.905, 2.582, 9.055], [8.905, 7.666, 9.055], [1.164, 5.119, 9.337], [1.164, 0.035, 9.337], [6.225, 5.119, 9.337], [6.225, 0.035, 9.337], [2.177, 1.831, 9.902], [2.177, 6.916, 9.902], [7.238, 1.831, 9.902], [7.238, 6.916, 9.902], [4.868, 3.814, 10.425], [4.868, 8.898, 10.425], [9.93, 3.814, 10.425], [9.93, 8.898, 10.425], [4.868, 1.271, 10.615], [4.868, 6.356, 10.615], [9.93, 1.271, 10.615], [9.93, 6.356, 10.615], [2.182, 4.323, 11.157], [2.257, 9.395, 11.129], [7.222, 4.386, 11.133], [7.244, 9.414, 11.175], [1.152, 2.574, 11.69], [1.201, 7.642, 11.652], [6.227, 2.572, 11.644], [6.217, 7.607, 11.673], [3.878, 5.058, 11.982], [3.909, -0.025, 12.024], [8.878, 5.173, 11.985], [8.903, 0.078, 11.956], [2.635, 1.534, 12.73], [2.802, 6.784, 12.673], [7.852, 1.817, 12.574], [7.774, 6.878, 12.802], [0.063, 3.915, 12.941], [0.221, 9.054, 12.896], [4.98, 3.591, 12.857], [5.226, 8.808, 13.056], [0.069, 1.415, 13.41], [0.176, 6.496, 13.254], [5.168, 1.126, 13.553], [5.143, 6.17, 13.398], [2.747, 4.172, 13.845], [2.953, 9.248, 13.822], [7.726, 4.322, 13.747], [8.001, 9.523, 13.858], [4.048, 2.678, 14.474], [3.873, 7.53, 14.411], [8.738, 2.665, 14.345], [9.174, 7.96, 14.354], [1.141, 5.123, 14.492], [1.438, 0.25, 14.393], [6.625, 5.641, 14.806], [6.248, -0.192, 14.739], [2.629, 1.491, 15.395], [2.184, 6.649, 15.321], [7.342, 1.616, 15.313], [8.526, 6.392, 15.381], [5.366, 3.853, 15.433], [6.01, 7.786, 15.231], [-0.162, 3.927, 15.431], [0.526, 8.924, 15.377], [6.883, 4.995, 17.493], [8.878, 6.934, 17.348], [8.246, 9.699, 17.431], [7.577, 12.313, 17.341], [11.762, 6.369, 17.334], [10.918, 9.04, 17.387], [10.266, 11.734, 17.456], [9.678, 4.22, 17.412], [14.38, 5.71, 17.461], [13.662, 8.41, 17.419], [12.972, 11.144, 17.387], [12.352, 3.659, 17.472], [16.305, 7.723, 17.351], [15.645, 10.43, 17.4], [15.079, 13.22, 17.358], [8.075, 3.79, 19.475], [10.093, 5.876, 19.43], [9.396, 8.553, 19.459], [8.717, 11.294, 19.485], [12.764, 5.212, 19.484], [12.083, 7.904, 19.468], [11.437, 10.602, 19.468], [10.754, 13.325, 19.502], [15.459, 4.51, 19.518], [14.807, 7.251, 19.479], [14.113, 9.949, 19.489], [13.488, 12.648, 19.476], [7.38, 6.584, 19.461], [6.689, 9.255, 19.468], [16.158, 11.995, 19.466], [6.922, 4.976, 21.628], [8.946, 7.009, 21.628], [8.272, 9.721, 21.628], [7.597, 12.432, 21.628], [11.646, 6.331, 21.628], [10.971, 9.043, 21.628], [10.296, 11.755, 21.628], [9.621, 4.298, 21.628], [14.345, 5.654, 21.628], [13.67, 8.365, 21.628], [12.995, 11.077, 21.628], [12.32, 3.62, 21.628], [16.37, 7.687, 21.628], [15.695, 10.399, 21.628], [15.02, 13.11, 21.628], [8.046, 3.846, 23.784], [10.071, 5.879, 23.784], [9.396, 8.591, 23.784], [8.721, 11.303, 23.784], [12.77, 5.202, 23.784], [12.096, 7.913, 23.784], [11.421, 10.625, 23.784], [10.746, 13.336, 23.784], [15.47, 4.524, 23.784], [14.795, 7.235, 23.784], [14.12, 9.947, 23.784], [13.445, 12.658, 23.784], [7.372, 6.557, 23.784], [6.697, 9.269, 23.784], [16.145, 11.981, 23.784]]}, "structure_relaxed_by_DFT": {"cell_angstrom": [[10.123, 0.0, 0.0], [0.0, 10.169, 0.0], [0.0, 0.0, 29.284]], "elements": ["O", "O", "O", "O", "O", "O", "O", "O", "Zr", "Zr", "Zr", "Zr", "Zr", "Zr", "Zr", "Zr", "O", "O", "O", "O", "O", "O", "O", "O", "O", "O", "O", "O", "O", "O", "O", "O", "Zr", "Zr", "Zr", "Zr", "Zr", "Zr", "Zr", "Zr", "O", "O", "O", "O", "O", "O", "O", "O", "O", "O", "O", "O", "O", "O", "O", "O", "Zr", "Zr", "Zr", "Zr", "Zr", "Zr", "Zr", "Zr", "O", "O", "O", "O", "O", "O", "O", "O", "O", "O", "O", "O", "O", "O", "O", "O", "Zr", "Zr", "Zr", "Zr", "Zr", "Zr", "Zr", "Zr", "O", "O", "O", "O", "O", "O", "O", "O", "Os", "Os", "Os", "Os", "Os", "Os", "Os", "Os", "Os", "Os", "Os", "Os", "Os", "Os", "Os", "Os", "Os", "Os", "Os", "Os", "Os", "Os", "Os", "Os", "Os", "Os", "Os", "Os", "Os", "Os", "Os", "Os", "Os", "Os", "Os", "Os", "Os", "Os", "Os", "Os", "Os", "Os", "Os", "Os", "Os", "Os", "Os", "Os", "Os", "Os", "Os", "Os", "Os", "Os", "Os", "Os", "Os", "Os", "Os", "Os"], "positions_angstrom": [[5.091, 1.287, 5.5], [5.091, 6.371, 5.5], [0.03, 1.287, 5.5], [0.03, 6.371, 5.5], [2.5, 4.002, 5.714], [2.5, 9.087, 5.714], [7.562, 4.002, 5.714], [7.562, 9.087, 5.714], [1.214, 2.564, 6.45], [1.214, 7.648, 6.45], [6.276, 2.564, 6.45], [6.276, 7.648, 6.45], [3.838, 5.182, 6.616], [3.838, 0.098, 6.616], [8.9, 5.182, 6.616], [8.9, 0.098, 6.616], [2.753, 1.661, 7.29], [2.753, 6.746, 7.29], [7.814, 1.661, 7.29], [7.814, 6.746, 7.29], [0.113, 3.856, 7.591], [0.113, 8.94, 7.591], [5.174, 3.856, 7.591], [5.174, 8.94, 7.591], [0.116, 1.322, 8.09], [0.116, 6.406, 8.09], [5.177, 1.322, 8.09], [5.177, 6.406, 8.09], [2.794, 4.3, 8.458], [2.794, 9.384, 8.458], [7.855, 4.3, 8.458], [7.855, 9.384, 8.458], [3.843, 2.582, 9.055], [3.843, 7.666, 9.055], [8.905, 2.582, 9.055], [8.905, 7.666, 9.055], [1.164, 5.119, 9.337], [1.164, 0.035, 9.337], [6.225, 5.119, 9.337], [6.225, 0.035, 9.337], [2.177, 1.831, 9.902], [2.177, 6.916, 9.902], [7.238, 1.831, 9.902], [7.238, 6.916, 9.902], [4.868, 3.814, 10.425], [4.868, 8.898, 10.425], [9.93, 3.814, 10.425], [9.93, 8.898, 10.425], [4.868, 1.271, 10.615], [4.868, 6.356, 10.615], [9.93, 1.271, 10.615], [9.93, 6.356, 10.615], [2.196, 4.334, 11.139], [2.248, 9.41, 11.104], [7.23, 4.384, 11.098], [7.249, 9.417, 11.147], [1.148, 2.575, 11.697], [1.188, 7.65, 11.668], [6.215, 2.579, 11.68], [6.188, 7.626, 11.686], [3.879, 5.087, 12.009], [3.874, 0.017, 12.041], [8.876, 5.162, 11.994], [8.9, 0.082, 11.959], [2.612, 1.561, 12.719], [2.792, 6.808, 12.665], [7.856, 1.82, 12.542], [7.745, 6.862, 12.807], [0.103, 3.92, 12.91], [0.23, 9.077, 12.879], [5.113, 3.735, 12.928], [5.252, 8.908, 13.039], [0.07, 1.419, 13.374], [0.17, 6.515, 13.232], [5.14, 1.248, 13.49], [5.166, 6.292, 13.303], [2.826, 4.189, 13.838], [2.979, 9.337, 13.836], [7.779, 4.315, 13.697], [8.037, 9.564, 13.851], [4.175, 2.812, 14.537], [3.882, 7.619, 14.424], [8.773, 2.637, 14.356], [9.253, 8.045, 14.406], [1.161, 5.137, 14.431], [1.449, 0.353, 14.451], [6.74, 5.781, 14.634], [6.271, -0.096, 14.658], [2.634, 1.694, 15.398], [2.229, 6.602, 15.263], [7.169, 1.775, 15.175], [8.633, 6.38, 15.286], [5.366, 4.36, 15.607], [6.057, 7.774, 15.166], [-0.144, 3.942, 15.361], [0.732, 8.819, 15.296], [6.822, 4.688, 17.302], [8.865, 6.764, 17.272], [8.226, 9.525, 17.301], [7.525, 12.139, 17.252], [11.742, 6.194, 17.246], [10.912, 8.863, 17.302], [10.193, 11.496, 17.303], [9.651, 4.06, 17.316], [14.337, 5.406, 17.319], [13.65, 8.22, 17.312], [12.977, 10.926, 17.299], [12.318, 3.376, 17.317], [16.279, 7.56, 17.258], [15.623, 10.194, 17.304], [15.02, 12.945, 17.333], [8.026, 3.628, 19.334], [10.06, 5.677, 19.328], [9.355, 8.368, 19.347], [8.689, 11.083, 19.369], [12.73, 4.991, 19.327], [12.056, 7.704, 19.363], [11.387, 10.422, 19.358], [10.712, 13.105, 19.364], [15.449, 4.326, 19.411], [14.751, 7.028, 19.346], [14.08, 9.72, 19.386], [13.431, 12.446, 19.366], [7.339, 6.341, 19.322], [6.666, 9.055, 19.358], [16.105, 11.754, 19.377], [6.883, 4.772, 21.453], [8.907, 6.806, 21.453], [8.233, 9.517, 21.453], [7.558, 12.229, 21.453], [11.607, 6.128, 21.453], [10.932, 8.839, 21.453], [10.257, 11.551, 21.453], [9.582, 4.094, 21.453], [14.306, 5.45, 21.453], [13.631, 8.162, 21.453], [12.956, 10.873, 21.453], [12.282, 3.416, 21.453], [16.331, 7.484, 21.453], [15.656, 10.195, 21.453], [14.981, 12.907, 21.453], [8.008, 3.642, 23.609], [10.032, 5.676, 23.609], [9.357, 8.387, 23.609], [8.682, 11.099, 23.609], [12.732, 4.998, 23.609], [12.057, 7.71, 23.609], [11.382, 10.421, 23.609], [10.707, 13.133, 23.609], [15.431, 4.32, 23.609], [14.756, 7.032, 23.609], [14.081, 9.743, 23.609], [13.406, 12.455, 23.609], [7.333, 6.354, 23.609], [6.658, 9.065, 23.609], [16.106, 11.777, 23.609]]}, "run_times": ["search of a film's placings with PET-MAD (156 atoms): 124 s on 16 vCPUs (AMD EPYC).", "r²SCAN+rVV10 relaxation of a slab, 5 runs (60 to 156 atoms): 98 to 1,235 s each on 16 vCPUs (AMD EPYC).", "r²SCAN+rVV10 levels of a slab (156 atoms): 189 s on 16 vCPUs (AMD EPYC)."]}